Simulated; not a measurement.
{"subject": "A step of wet etching: the Si–O bond of SiF₃–OGa(OH)₂(H₂O), attacked in water by H₃PO₄, with 3 further water molecules", "context": "The cluster is a free molecule that stands for one site of a silicate of Ga, with no lattice to hold it. A metal starts with at most four neighbours here, fewer than it has in many solids, and so may react far more easily than its film. Its levels include its uptake of water, which is taken to be fast, so they aren't like for like with a nonmetal's. It can take up only the case's own few waters, which it shares with any second metal, so it may still have too few. The etchant is met in hot phosphoric acid. Clusters and etchants are crossed systematically, so this needn't be a workable etch, and one step's rate isn't a film's etch rate.", "cluster_smiles": "[OH][Ga]([OH])(<-[OH2])[O:2][Si:1](F)(F)F", "etchant_smiles": "[OH:3]P(O)(O)=O", "numbered_atoms": "1 is the centre, 2 leaves it, and 3 or an atom like it attacks. Protons on N, O, S and halogens are free to move, so the names are of the starting forms.", "total_charge": 0, "method": {"search": "A learned potential (OrbMol-v2), with a correction for the solvent that we fitted to DFT, searched at random for the complexes, intermediates and saddles, with protons passing directly or by way of the other molecules. It kept only paths on which the named etchant breaks the named bond, though a water may bind the centre too, and which leave the cluster's other bonds whole. So an attack by another of the molecules, on another bond or on a capping group may be faster. It also left out structures with a further bridge to a metal, which can be much lower. Most of that search ran on a quicker network that we taught to copy the potential, which then refined the lowest. A second search tried more of the waters on each metal, and other ways of sharing them and their protons, at the minima and saddles of the likelier paths, and a third did so again at those that then seemed to decide the barrier. DFT converged those that seemed clearly lower, and ωB97M-V chose among them. B3LYP-D4 binds each of a metal's ligands about 10 kJ/mol more weakly than ωB97M-V. That, and its liking for H₃O⁺, were then allowed for in choosing those forms, the paths and the side wells. All structures are closed shells, so no path by way of radicals, or of the solid's own electrons and holes, was searched.", "structures_and_vibrations": "B3LYP-D4 in PySCF, in a C-PCM continuum of water with SMD's radii (but at least 2 Å for metals), then converged the lowest candidates, followed each saddle downhill to both its ends by relaxations in short steps, and gave the vibrations, by differences of its forces. Its basis is def2-SVP on H to F, and def2-TZVP on heavier atoms without the main groups' f functions, with diffuse functions on N, chalcogens and halogens. Every structure, vibration and energy here is from DFT or beyond. ", "energies": "Final energies are single points by PySCF, in the def2-TZVPD basis with density fitting, in SMD's continuum of water at 25 °C, with SMD18's radii for Br and I and at least 2 Å for each metal. Elements past Kr have def2's scalar-relativistic core potentials, and there is no other relativity, no spin–orbit coupling and no counterpoise correction. The second continuum is C-PCM, with 1.2 times the van der Waals radii (1.32 Å for H, and at least 2.4 Å for metals) and no surface tensions. The values in a vacuum are on the same structures. There most ions with two or more negative charges don't bind their last electrons, which only the basis holds in. CCSD(T) is a composite estimate of its basis limit in a vacuum, with ωB97M-V's solvation energy added: Hartree–Fock in quadruple zeta, MP2's correlation extrapolated from triple and quadruple zeta (both by PySCF), and Psi4's DLPNO-CCSD(T) less its local MP2 in triple zeta, with its normal cut-offs, but for a tight one on pairs and looser ones on triples. The bases are jun-cc-pV(n+d)Z for H, B to F and Al to Cl, cc-pwCVnZ for the d block, and aug-cc-pwCVnZ less its highest diffuse shell for the heavier p block, with core potentials from Cu on. The d block's outer cores and the heavier p block's d shells are correlated, and other cores are frozen. On 14 small reactions of ours, the local approximation was 0.014 eV (0.6% of their mean size) from canonical CCSD(T) on average, and at most 0.04 eV (3%), and bound every complex a little too weakly.", "charges_and_bond_orders": "Charges, Wiberg's bond orders (both in intrinsic atomic orbitals) and frontier levels are ωB97M-V's in SMD. Atoms are numbered by their lines in that point's own structure, and angles are in degrees.", "free_energies": "A free energy adds to each method's energy the zero-point and thermal terms of a rigid rotor and harmonic oscillator, with Grimme's free-rotor entropy for soft modes, at 1 mol/L. Each state is the lowest arrangement that was found for it, with no symmetry number or entropy of conformers, so values are for one bond. Changes of conformer and of hydrogen bonds, the moves of protons away from an intermediate's centre or within the reactants' and products' complexes, and a metal's uptake of water are all taken to be fast.", "barriers_and_rates": "The barrier is the largest rise in free energy along the path, from the separate reactants, their complex, or any intermediate that is reached before that rise's top. B3LYP-D4, with estimated thermal terms, judges which minima off the path are so reached. But where such a minimum seemed deep enough to raise the barrier, and its way in lay within about 30 kJ/mol of that top, ωB97M-V at 25 °C settles it for all methods. Every method's barrier is along the path that is lowest by ωB97M-V, which needn't be its own lowest. Rates are Eyring's, with no tunnelling or recrossing. The continuum is that of pure water at 25 °C at every temperature, which is a rough stand-in for a hot or concentrated bath, and its own entropy is counted in the energy. Bringing molecules together costs a gas's entropy here, so a barrier from the separate reactants probably grows too fast with temperature, by roughly 15 kJ/mol in 100 K, and these rates give no reliable activation energy."}, "known_errors": "These calculations missed their check against measurements, in every method. On 31 measured rates of molecules in water, ωB97M-V's barriers are 13 kJ/mol (17%) off on average, which is over a hundredfold in rate. It orders 49 of 53 clearly different pairs of molecules' rates rightly, but its differences are about as far off as the measured ones are large. Against 19 etch rates of Si, Ge and their compounds, each taken as one site's barrier, it's 27 kJ/mol (30%) off, and orders only 16 of 21 clear pairs rightly, so it doesn't predict selectivities. Its 22 activation energies are 30 kJ/mol (51%) too low on average. No molecule tested an oxidation, fluoride's attack on Si, or any bond of Si or Ge but Si–O, and nothing tested HfO₂, ZrO₂, a low-k film or any III–V compound but AlN. For Si–O bonds, ωB97M-V's barriers are 13 kJ/mol (19%) too high on average for four methylsiloxanes with H₃O⁺ and OH⁻, but 30 (30%) too low against six etch rates of silica. In our own tests, three new searches in place of the one, with an earlier and less thorough way of following them up, moved 102 barriers by 4 kJ/mol (6%) on average, 13 of them by over 10, and by at most 26. Converging and vibrating the structures again in a triple-zeta basis on every atom moved 21 smaller cases' barriers by 1.2 kJ/mol (1.4%) on average, and by at most 4. The forces leave out the grid's response. Adding it, on a finer grid, moved 34 structures' free energies by 0.3 kJ/mol on average (0.4% of a typical barrier), and by at most 3.", "separate_reactants": {"about": "The zero of every level is the cluster alone at 1 mol/L, and the etchant together with its waters at 1 mol/L, each in the continuum. Its metal has taken up no more water there, so the other levels include any that it then binds.", "cluster": {"centre": "Si6", "centre's_charge": 2.12, "centre's_neighbours": [{"atoms": "Si6–O5", "group": "O(Ga), which leaves", "length_ang": 1.563, "bond_order": 0.9, "charge": -1.02, "hydrogen_bonds_accepted": 0}, {"atoms": "Si6–F7", "group": "F", "length_ang": 1.595, "bond_order": 0.64, "charge": -0.58, "hydrogen_bonds_accepted": 0, "angle_from_the_leaving_atom": 114}, {"atoms": "Si6–F8", "group": "F", "length_ang": 1.593, "bond_order": 0.65, "charge": -0.57, "hydrogen_bonds_accepted": 0, "angle_from_the_leaving_atom": 112}, {"atoms": "Si6–F9", "group": "F", "length_ang": 1.595, "bond_order": 0.64, "charge": -0.58, "hydrogen_bonds_accepted": 0, "angle_from_the_leaving_atom": 114}], "highest_filled_eV": -11.111, "lowest_empty_eV": 0.315, "imaginary_modes_counted_as_real_per_cm": ["37i"]}, "etchant_with_its_waters": {"molecules": "H₃PO₄ + 3 H₂O", "highest_filled_eV": -11.023, "imaginary_modes_counted_as_real_per_cm": ["14i"]}}, "mechanism": "associative: the centre takes a new group, and the bond breaks afterwards", "lowest_path_found": [{"point": "the reactants' complex", "molecules": "GaSiH₉O₆F₃⁺ + H₂PO₄⁻ + H₂O", "free_energy_at_25_C_kJ_per_mol": {"ωB97M-V": -25.7, "PBE0-D3(BJ)": -19.3, "r²SCAN-D4": -35.6, "LC-ωPBE-D3(BJ)": -17.7, "ωB97M-V in C-PCM": -30.9}, "energy_without_thermal_terms_by_ωB97M-V_kJ_per_mol": -104.6, "centre": "Si6", "centre's_charge": 2.09, "centre's_neighbours": [{"atoms": "Si6–O5", "group": "O(Ga), which leaves", "length_ang": 1.563, "bond_order": 0.93, "charge": -1.02, "hydrogen_bonds_accepted": 0}, {"atoms": "Si6–F7", "group": "F", "length_ang": 1.599, "bond_order": 0.63, "charge": -0.58, "hydrogen_bonds_accepted": 0, "angle_from_the_leaving_atom": 115}, {"atoms": "Si6–F8", "group": "F", "length_ang": 1.599, "bond_order": 0.63, "charge": -0.58, "hydrogen_bonds_accepted": 0, "angle_from_the_leaving_atom": 115}, {"atoms": "Si6–F9", "group": "F", "length_ang": 1.599, "bond_order": 0.64, "charge": -0.58, "hydrogen_bonds_accepted": 0, "angle_from_the_leaving_atom": 112}]}, {"point": "saddle 1", "what": "Between the two ends of its descents, Si6–O14 forms.", "unstable_mode_per_cm": "152i", "that_mode_mostly_changes": ["Si6–O14"], "free_energy_at_25_C_kJ_per_mol": {"ωB97M-V": 6.9, "PBE0-D3(BJ)": 2.2, "r²SCAN-D4": -2.6, "LC-ωPBE-D3(BJ)": 6.2, "ωB97M-V in C-PCM": 8.5}, "energy_without_thermal_terms_by_ωB97M-V_kJ_per_mol": -73.1, "centre": "Si6", "centre's_charge": 2.04, "centre's_neighbours": [{"atoms": "Si6–O5", "group": "O(Ga), which leaves", "length_ang": 1.585, "bond_order": 0.84, "charge": -1.01, "hydrogen_bonds_accepted": 0}, {"atoms": "Si6–F7", "group": "F", "length_ang": 1.607, "bond_order": 0.62, "charge": -0.58, "hydrogen_bonds_accepted": 0, "angle_from_the_leaving_atom": 120}, {"atoms": "Si6–F8", "group": "F", "length_ang": 1.641, "bond_order": 0.58, "charge": -0.61, "hydrogen_bonds_accepted": 0, "angle_from_the_leaving_atom": 101}, {"atoms": "Si6–F9", "group": "F", "length_ang": 1.609, "bond_order": 0.62, "charge": -0.58, "hydrogen_bonds_accepted": 0, "angle_from_the_leaving_atom": 121}, {"atoms": "Si6–O14", "group": "O(P)", "length_ang": 2.257, "bond_order": 0.23, "charge": -0.99, "hydrogen_bonds_accepted": 1, "angle_from_the_leaving_atom": 88}]}, {"point": "intermediate 1", "what": "an adduct", "molecules": "GaSiH₉PO₉F₃ + 2 H₂O", "free_energy_at_25_C_kJ_per_mol": {"ωB97M-V": -13.8, "PBE0-D3(BJ)": -9.8, "r²SCAN-D4": -21.9, "LC-ωPBE-D3(BJ)": -11.9, "ωB97M-V in C-PCM": -17.5}, "energy_without_thermal_terms_by_ωB97M-V_kJ_per_mol": -100.9, "centre": "Si6", "centre's_charge": 2.0, "centre's_neighbours": [{"atoms": "Si6–O5", "group": "O(Ga), which leaves", "length_ang": 1.626, "bond_order": 0.75, "charge": -1.01, "hydrogen_bonds_accepted": 1}, {"atoms": "Si6–F7", "group": "F", "length_ang": 1.629, "bond_order": 0.6, "charge": -0.6, "hydrogen_bonds_accepted": 0, "angle_from_the_leaving_atom": 120}, {"atoms": "Si6–F8", "group": "F", "length_ang": 1.632, "bond_order": 0.59, "charge": -0.6, "hydrogen_bonds_accepted": 0, "angle_from_the_leaving_atom": 122}, {"atoms": "Si6–F9", "group": "F", "length_ang": 1.733, "bond_order": 0.48, "charge": -0.61, "hydrogen_bonds_accepted": 1, "angle_from_the_leaving_atom": 94}, {"atoms": "Si6–O13", "group": "O(P)", "length_ang": 1.803, "bond_order": 0.49, "charge": -0.98, "hydrogen_bonds_accepted": 0, "angle_from_the_leaving_atom": 94}]}, {"point": "saddle 2", "what": "Between the two ends of its descents, H22 moves from O16 to O5 and H23 moves from O12 to O16.", "unstable_mode_per_cm": "551i", "that_mode_mostly_changes": ["O16–H22", "O5–H22"], "free_energy_at_25_C_kJ_per_mol": {"ωB97M-V": 10.3, "PBE0-D3(BJ)": 8.2, "r²SCAN-D4": -7.4, "LC-ωPBE-D3(BJ)": 7.6, "ωB97M-V in C-PCM": 16.9}, "energy_without_thermal_terms_by_ωB97M-V_kJ_per_mol": -71.4, "centre": "Si6", "centre's_charge": 2.02, "centre's_neighbours": [{"atoms": "Si6–O5", "group": "OH(Ga), which leaves", "length_ang": 1.681, "bond_order": 0.64, "charge": -0.91, "hydrogen_bonds_accepted": 0}, {"atoms": "Si6–F7", "group": "F", "length_ang": 1.627, "bond_order": 0.61, "charge": -0.59, "hydrogen_bonds_accepted": 0, "angle_from_the_leaving_atom": 119}, {"atoms": "Si6–F8", "group": "F", "length_ang": 1.63, "bond_order": 0.6, "charge": -0.59, "hydrogen_bonds_accepted": 0, "angle_from_the_leaving_atom": 121}, {"atoms": "Si6–F9", "group": "F", "length_ang": 1.724, "bond_order": 0.49, "charge": -0.61, "hydrogen_bonds_accepted": 1, "angle_from_the_leaving_atom": 90}, {"atoms": "Si6–O13", "group": "O(P)", "length_ang": 1.742, "bond_order": 0.56, "charge": -0.99, "hydrogen_bonds_accepted": 0, "angle_from_the_leaving_atom": 94}], "other_changing_bonds": [{"atoms": "O5–H22", "length_ang": 1.18, "bond_order": 0.43}, {"atoms": "O12–H23", "length_ang": 1.602, "bond_order": 0.16}, {"atoms": "O16–H22", "length_ang": 1.241, "bond_order": 0.39}]}, {"point": "intermediate 2", "what": "an adduct", "molecules": "GaSiH₉PO₉F₃ + 2 H₂O", "free_energy_at_25_C_kJ_per_mol": {"ωB97M-V": -9.1, "PBE0-D3(BJ)": -3.9, "r²SCAN-D4": -17.3, "LC-ωPBE-D3(BJ)": -8.0, "ωB97M-V in C-PCM": -7.4}, "energy_without_thermal_terms_by_ωB97M-V_kJ_per_mol": -94.9, "centre": "Si6", "centre's_charge": 2.04, "centre's_neighbours": [{"atoms": "Si6–O5", "group": "OH(Ga), which leaves", "length_ang": 1.781, "bond_order": 0.49, "charge": -0.82, "hydrogen_bonds_accepted": 0}, {"atoms": "Si6–F7", "group": "F", "length_ang": 1.676, "bond_order": 0.55, "charge": -0.62, "hydrogen_bonds_accepted": 0, "angle_from_the_leaving_atom": 176}, {"atoms": "Si6–F8", "group": "F", "length_ang": 1.623, "bond_order": 0.61, "charge": -0.59, "hydrogen_bonds_accepted": 0, "angle_from_the_leaving_atom": 91}, {"atoms": "Si6–F9", "group": "F", "length_ang": 1.624, "bond_order": 0.61, "charge": -0.59, "hydrogen_bonds_accepted": 0, "angle_from_the_leaving_atom": 91}, {"atoms": "Si6–O13", "group": "O(P)", "length_ang": 1.679, "bond_order": 0.62, "charge": -0.96, "hydrogen_bonds_accepted": 0, "angle_from_the_leaving_atom": 84}]}, {"point": "saddle 3", "what": "Between the two ends of its descents, Si6–O15 forms.", "unstable_mode_per_cm": "50i", "that_mode_mostly_changes": ["Si6–O15"], "free_energy_at_25_C_kJ_per_mol": {"ωB97M-V": 10.1, "PBE0-D3(BJ)": 9.5, "r²SCAN-D4": 0.3, "LC-ωPBE-D3(BJ)": 7.2, "ωB97M-V in C-PCM": 7.5}, "energy_without_thermal_terms_by_ωB97M-V_kJ_per_mol": -67.1, "centre": "Si6", "centre's_charge": 2.03, "centre's_neighbours": [{"atoms": "Si6–O5", "group": "OH(Ga), which leaves", "length_ang": 1.765, "bond_order": 0.51, "charge": -0.84, "hydrogen_bonds_accepted": 0}, {"atoms": "Si6–F7", "group": "F", "length_ang": 1.651, "bond_order": 0.56, "charge": -0.57, "hydrogen_bonds_accepted": 0, "angle_from_the_leaving_atom": 85}, {"atoms": "Si6–F8", "group": "F", "length_ang": 1.656, "bond_order": 0.57, "charge": -0.61, "hydrogen_bonds_accepted": 0, "angle_from_the_leaving_atom": 167}, {"atoms": "Si6–F9", "group": "F", "length_ang": 1.638, "bond_order": 0.59, "charge": -0.6, "hydrogen_bonds_accepted": 0, "angle_from_the_leaving_atom": 88}, {"atoms": "Si6–O14", "group": "O(P)", "length_ang": 1.676, "bond_order": 0.61, "charge": -0.97, "hydrogen_bonds_accepted": 0, "angle_from_the_leaving_atom": 97}, {"atoms": "Si6–O15", "group": "OH₂", "length_ang": 3.249, "bond_order": 0.04, "charge": -0.82, "hydrogen_bonds_accepted": 0, "angle_from_the_leaving_atom": 74}]}, {"point": "intermediate 3", "what": "an adduct", "molecules": "GaSiH₁₁PO₁₀F₃ + H₂O", "free_energy_at_25_C_kJ_per_mol": {"ωB97M-V": -21.3, "PBE0-D3(BJ)": -10.7, "r²SCAN-D4": -28.8, "LC-ωPBE-D3(BJ)": -20.4, "ωB97M-V in C-PCM": -23.6}, "energy_without_thermal_terms_by_ωB97M-V_kJ_per_mol": -109.5, "centre": "Si6", "centre's_charge": 1.96, "centre's_neighbours": [{"atoms": "Si6–O5", "group": "OH(Ga), which leaves", "length_ang": 1.801, "bond_order": 0.47, "charge": -0.81, "hydrogen_bonds_accepted": 0}, {"atoms": "Si6–F7", "group": "F", "length_ang": 1.675, "bond_order": 0.51, "charge": -0.62, "hydrogen_bonds_accepted": 0, "angle_from_the_leaving_atom": 88}, {"atoms": "Si6–F8", "group": "F", "length_ang": 1.67, "bond_order": 0.54, "charge": -0.63, "hydrogen_bonds_accepted": 0, "angle_from_the_leaving_atom": 177}, {"atoms": "Si6–F9", "group": "F", "length_ang": 1.683, "bond_order": 0.52, "charge": -0.64, "hydrogen_bonds_accepted": 0, "angle_from_the_leaving_atom": 88}, {"atoms": "Si6–O14", "group": "O(P)", "length_ang": 1.76, "bond_order": 0.53, "charge": -0.97, "hydrogen_bonds_accepted": 0, "angle_from_the_leaving_atom": 92}, {"atoms": "Si6–O15", "group": "OH₂", "length_ang": 1.912, "bond_order": 0.39, "charge": -0.7, "hydrogen_bonds_accepted": 0, "angle_from_the_leaving_atom": 88}]}, {"point": "saddle 4", "what": "Between the two ends of its descents, H18 moves from O1 to O13 and H21 moves from O15 to O4.", "unstable_mode_per_cm": "519i", "that_mode_mostly_changes": ["O4–H21", "O15–H21"], "free_energy_at_25_C_kJ_per_mol": {"ωB97M-V": -19.1, "PBE0-D3(BJ)": -5.6, "r²SCAN-D4": -30.4, "LC-ωPBE-D3(BJ)": -17.6, "ωB97M-V in C-PCM": -19.5}, "energy_without_thermal_terms_by_ωB97M-V_kJ_per_mol": -99.9, "note": "By ωB97M-V, with the thermal terms, it lies under a neighbouring minimum, and so is no barrier from that side.", "centre": "Si6", "centre's_charge": 1.94, "centre's_neighbours": [{"atoms": "Si6–O5", "group": "OH(Ga), which leaves", "length_ang": 1.811, "bond_order": 0.46, "charge": -0.82, "hydrogen_bonds_accepted": 0}, {"atoms": "Si6–F7", "group": "F", "length_ang": 1.677, "bond_order": 0.53, "charge": -0.64, "hydrogen_bonds_accepted": 0, "angle_from_the_leaving_atom": 180}, {"atoms": "Si6–F8", "group": "F", "length_ang": 1.686, "bond_order": 0.52, "charge": -0.64, "hydrogen_bonds_accepted": 0, "angle_from_the_leaving_atom": 88}, {"atoms": "Si6–F9", "group": "F", "length_ang": 1.719, "bond_order": 0.48, "charge": -0.62, "hydrogen_bonds_accepted": 1, "angle_from_the_leaving_atom": 88}, {"atoms": "Si6–O14", "group": "O(P)", "length_ang": 1.799, "bond_order": 0.5, "charge": -0.99, "hydrogen_bonds_accepted": 0, "angle_from_the_leaving_atom": 89}, {"atoms": "Si6–O15", "group": "OH₂", "length_ang": 1.809, "bond_order": 0.49, "charge": -0.79, "hydrogen_bonds_accepted": 0, "angle_from_the_leaving_atom": 90}], "other_changing_bonds": [{"atoms": "O1–H18", "length_ang": 1.433, "bond_order": 0.24}, {"atoms": "O4–H21", "length_ang": 1.234, "bond_order": 0.39}, {"atoms": "O13–H18", "length_ang": 1.066, "bond_order": 0.59}, {"atoms": "O15–H21", "length_ang": 1.179, "bond_order": 0.44}]}, {"point": "intermediate 4", "what": "an adduct", "molecules": "GaSiH₁₃PO₁₁F₃", "free_energy_at_25_C_kJ_per_mol": {"ωB97M-V": -18.0, "PBE0-D3(BJ)": -1.1, "r²SCAN-D4": -23.2, "LC-ωPBE-D3(BJ)": -14.6, "ωB97M-V in C-PCM": -9.9}, "energy_without_thermal_terms_by_ωB97M-V_kJ_per_mol": -113.3, "centre": "Si6", "centre's_charge": 1.94, "centre's_neighbours": [{"atoms": "Si6–O5", "group": "OH(Ga), which leaves", "length_ang": 1.805, "bond_order": 0.46, "charge": -0.81, "hydrogen_bonds_accepted": 0}, {"atoms": "Si6–F7", "group": "F", "length_ang": 1.736, "bond_order": 0.47, "charge": -0.61, "hydrogen_bonds_accepted": 1, "angle_from_the_leaving_atom": 88}, {"atoms": "Si6–F8", "group": "F", "length_ang": 1.687, "bond_order": 0.52, "charge": -0.64, "hydrogen_bonds_accepted": 0, "angle_from_the_leaving_atom": 89}, {"atoms": "Si6–F9", "group": "F", "length_ang": 1.681, "bond_order": 0.53, "charge": -0.64, "hydrogen_bonds_accepted": 0, "angle_from_the_leaving_atom": 179}, {"atoms": "Si6–O14", "group": "O(P)", "length_ang": 1.8, "bond_order": 0.49, "charge": -0.99, "hydrogen_bonds_accepted": 0, "angle_from_the_leaving_atom": 89}, {"atoms": "Si6–O15", "group": "OH", "length_ang": 1.787, "bond_order": 0.51, "charge": -0.83, "hydrogen_bonds_accepted": 2, "angle_from_the_leaving_atom": 89}]}, {"point": "saddle 5", "what": "Between the two ends of its descents, Si6–O5 breaks.", "unstable_mode_per_cm": "63i", "that_mode_mostly_changes": ["O5–Si6"], "free_energy_at_25_C_kJ_per_mol": {"ωB97M-V": 15.3, "PBE0-D3(BJ)": 14.9, "r²SCAN-D4": 8.7, "LC-ωPBE-D3(BJ)": 14.7, "ωB97M-V in C-PCM": 16.0}, "energy_without_thermal_terms_by_ωB97M-V_kJ_per_mol": -68.0, "centre": "Si6", "centre's_charge": 2.0, "centre's_neighbours": [{"atoms": "Si6–O5", "group": "OH(Ga), which leaves", "length_ang": 2.911, "bond_order": 0.06, "charge": -0.89, "hydrogen_bonds_accepted": 0}, {"atoms": "Si6–F7", "group": "F", "length_ang": 1.632, "bond_order": 0.59, "charge": -0.61, "hydrogen_bonds_accepted": 0, "angle_from_the_leaving_atom": 177}, {"atoms": "Si6–F8", "group": "F", "length_ang": 1.647, "bond_order": 0.58, "charge": -0.6, "hydrogen_bonds_accepted": 0, "angle_from_the_leaving_atom": 73}, {"atoms": "Si6–F9", "group": "F", "length_ang": 1.68, "bond_order": 0.54, "charge": -0.63, "hydrogen_bonds_accepted": 0, "angle_from_the_leaving_atom": 83}, {"atoms": "Si6–O14", "group": "O(P)", "length_ang": 1.759, "bond_order": 0.52, "charge": -0.97, "hydrogen_bonds_accepted": 0, "angle_from_the_leaving_atom": 87}, {"atoms": "Si6–O15", "group": "OH", "length_ang": 1.691, "bond_order": 0.65, "charge": -0.86, "hydrogen_bonds_accepted": 1, "angle_from_the_leaving_atom": 74}]}, {"point": "the products' complex", "molecules": "SiH₂PO₅F₃²⁻ + GaH₁₁O₆²⁺", "free_energy_at_25_C_kJ_per_mol": {"ωB97M-V": -13.0, "PBE0-D3(BJ)": -1.2, "r²SCAN-D4": -19.1, "LC-ωPBE-D3(BJ)": -7.5, "ωB97M-V in C-PCM": -5.2}, "energy_without_thermal_terms_by_ωB97M-V_kJ_per_mol": -100.3, "centre": "Si6", "centre's_charge": 2.01, "centre's_neighbours": [{"atoms": "Si6–O5", "group": "OH(Ga), which leaves", "length_ang": 6.235, "bond_order": 0, "charge": -0.95, "hydrogen_bonds_accepted": 0}, {"atoms": "Si6–F7", "group": "F", "length_ang": 1.691, "bond_order": 0.52, "charge": -0.65, "hydrogen_bonds_accepted": 0}, {"atoms": "Si6–F8", "group": "F", "length_ang": 1.721, "bond_order": 0.47, "charge": -0.62, "hydrogen_bonds_accepted": 1}, {"atoms": "Si6–F9", "group": "F", "length_ang": 1.631, "bond_order": 0.61, "charge": -0.6, "hydrogen_bonds_accepted": 0}, {"atoms": "Si6–O14", "group": "O(P)", "length_ang": 1.674, "bond_order": 0.63, "charge": -0.99, "hydrogen_bonds_accepted": 0}, {"atoms": "Si6–O15", "group": "OH", "length_ang": 1.674, "bond_order": 0.68, "charge": -0.86, "hydrogen_bonds_accepted": 1}]}], "barrier": {"at_25_C_kJ_per_mol": {"ωB97M-V": 41.0, "PBE0-D3(BJ)": 34.2, "r²SCAN-D4": 44.4, "LC-ωPBE-D3(BJ)": 35.1, "ωB97M-V in C-PCM": 47.8}, "range_over_the_methods_kJ_per_mol": 13.6, "that_range_as_percent_of_ωB97M-V's_barrier": 33, "by_ωB97M-V_it_runs": "from the reactants' complex to saddle 5", "its_parts_by_ωB97M-V_kJ_per_mol": {"energy_in_a_vacuum": 55.1, "the_continuum": -18.4, "zero_point_energy": -0.9, "thermal_enthalpy": -3.8, "minus_T_times_entropy": 9.1}, "the_same_rise_by_the_structures'_B3LYP-D4_kJ_per_mol": 36.0}, "rates": [{"celsius": 25, "barrier_by_ωB97M-V_kJ_per_mol": 41.0, "log10_of_the_rate_per_second_with_1_mol_per_L_of_etchant": {"ωB97M-V": 5.6, "PBE0-D3(BJ)": 6.8, "r²SCAN-D4": 5.0, "LC-ωPBE-D3(BJ)": 6.6, "ωB97M-V in C-PCM": 4.4}}, {"celsius": 80, "barrier_by_ωB97M-V_kJ_per_mol": 42.6, "log10_of_the_rate_per_second_with_1_mol_per_L_of_etchant": {"ωB97M-V": 6.6, "PBE0-D3(BJ)": 7.6, "r²SCAN-D4": 6.1, "LC-ωPBE-D3(BJ)": 7.7, "ωB97M-V in C-PCM": 5.4}}, {"celsius": 160, "barrier_by_ωB97M-V_kJ_per_mol": 49.3, "log10_of_the_rate_per_second_with_1_mol_per_L_of_etchant": {"ωB97M-V": 7.0, "PBE0-D3(BJ)": 7.1, "r²SCAN-D4": 7.1, "LC-ωPBE-D3(BJ)": 7.1, "ωB97M-V in C-PCM": 6.5}}], "net_reaction": {"about": "That bond's reaction with the neutral reagent, between separate molecules in the continuum with no explicit water, each at 1 mol/L but for water, which is pure. Against eight measured equilibria, ωB97M-V's net reactions are 28 kJ/mol (109%) too favourable for the four in which HF replaces a borate's OH, and 6 (47%) off on average for the rest.", "smiles": "O=P(O)(O)O + [OH][Ga]([OH])(<-[OH2])[O][Si](F)(F)F >> O=P(O)(O)O[Si](F)(F)F + [OH][Ga]([OH])([OH])<-[OH2]", "free_energy_at_25_C_kJ_per_mol": {"ωB97M-V": 45.4, "PBE0-D3(BJ)": 45.2, "r²SCAN-D4": 45.2, "LC-ωPBE-D3(BJ)": 45.9, "CCSD(T)": 43.2, "ωB97M-V in C-PCM": 46.1}, "energy_without_thermal_terms_by_ωB97M-V_kJ_per_mol": 52.2}, "other_saddles_or_held_points": {"about": "These are the structures' own B3LYP-D4 energies, with no thermal terms, above the reactants' complex. None is on the paths above.", "list": [{"between": ["the products' complex", "intermediate 2"], "is_a_saddle": true, "energy_kJ_per_mol": 44.2, "changing_bonds_ang": ["O–Si 2.43"]}]}, "starts_in_the_search": 10485, "series": ["SiF₃ bound to a metal through O, in which what changes is the group that leaves", "SiF₃–OGa(OH)₂(H₂O) with each etchant"], "structures_ang": {"the separate cluster": ["O 0.920 -0.813 -2.324", "Ga 0.415 -0.753 -0.580", "O 0.154 -2.187 0.510", "O 1.891 0.256 0.331", "O -1.011 0.410 -0.440", "Si -1.889 1.245 0.548", "F -1.050 2.077 1.620", "F -2.788 2.316 -0.216", "F -2.912 0.373 1.407", "H 1.572 -1.511 -2.487", "H 0.794 -2.894 0.337", "H 2.080 1.150 -0.006", "H 1.824 0.331 1.300"], "the reactants' complex": ["O -2.131 -0.075 0.209", "Ga -0.272 -0.678 0.718", "O 1.594 -1.362 1.359", "O -1.023 -1.713 2.383", "O -0.563 -2.338 -0.199", "Si -0.160 -2.865 -1.614", "F 1.404 -2.822 -1.940", "F -0.859 -2.120 -2.844", "F -0.560 -4.402 -1.808", "O -0.335 3.196 0.808", "P -1.071 3.099 -0.595", "O -2.405 2.409 -0.418", "O -1.280 4.635 -1.005", "O -0.158 2.505 -1.636", "O 0.576 0.084 -0.971", "O 3.238 -0.368 -0.532", "O -0.078 0.865 1.797", "H -2.539 -0.611 -0.489", "H 2.334 -1.094 0.754", "H -1.928 5.109 -0.456", "H -1.474 -1.143 3.028", "H 3.708 -0.959 -1.142", "H -2.263 0.906 -0.047", "H -1.651 -2.421 2.161", "H 1.641 -2.329 1.436", "H -0.211 2.261 1.238", "H 1.562 0.055 -0.956", "H 0.305 1.020 -1.243", "H 0.733 0.815 2.322", "H 3.865 0.340 -0.315"], "saddle 1": ["O -0.638 2.572 2.573", "Ga -0.544 1.353 1.232", "O 0.764 1.839 -0.079", "O 0.034 -0.352 1.901", "O -2.121 1.222 0.345", "Si -2.993 0.584 -0.815", "F -3.774 -0.797 -0.556", "F -4.327 1.539 -0.755", "F -2.662 0.875 -2.362", "O 0.521 0.443 -2.174", "P -0.096 -0.918 -1.975", "O 0.957 -1.961 -1.425", "O -0.399 -1.620 -3.379", "O -1.340 -0.924 -1.107", "O 2.268 -1.103 0.736", "O 3.311 1.419 0.587", "O -1.462 -2.311 1.169", "H 0.134 2.528 3.157", "H 1.718 1.761 0.206", "H -0.611 -1.123 1.712", "H 0.919 -0.652 1.525", "H 0.674 1.300 -0.957", "H 1.484 -1.640 -0.636", "H -1.164 -1.245 -3.847", "H 2.791 -0.268 0.654", "H 2.840 -1.747 1.182", "H 3.959 1.677 -0.088", "H 3.640 1.791 1.422", "H -2.374 -2.310 1.500", "H -1.508 -1.933 0.252"], "intermediate 1": ["O 2.337 0.745 2.492", "Ga 1.354 -0.169 1.250", "O 0.784 -2.003 1.614", "O -0.461 0.466 1.967", "O 0.871 0.395 -0.440", "Si 0.624 -0.332 -1.873", "F 1.032 0.429 -3.254", "F -0.039 -1.820 -1.975", "F 2.181 -1.093 -1.894", "O -2.282 -0.021 0.118", "P -2.178 0.762 -1.154", "O -2.115 2.313 -0.913", "O -1.023 0.371 -2.084", "O -3.533 0.548 -1.948", "O -1.555 -2.551 0.748", "O 0.291 3.048 -0.306", "O 3.124 -1.040 0.554", "H 1.773 1.308 3.042", "H 1.397 -2.693 1.310", "H -0.735 0.080 2.814", "H -1.203 0.300 1.312", "H 0.661 2.130 -0.355", "H -1.188 2.677 -0.685", "H -0.162 -2.256 1.289", "H -2.155 -2.842 1.452", "H 3.029 -1.119 -0.425", "H 0.737 3.546 -1.008", "H -1.899 -1.672 0.450", "H 3.913 -0.496 0.717", "H -3.580 0.990 -2.814"], "saddle 2": ["O 2.204 0.686 2.650", "Ga 1.330 -0.165 1.294", "O 0.818 -2.033 1.340", "O -0.540 0.321 1.906", "O 0.919 0.627 -0.395", "Si 0.624 -0.072 -1.895", "F 1.116 0.707 -3.236", "F -0.048 -1.554 -2.003", "F 2.159 -0.853 -1.848", "O -2.229 -0.091 -0.018", "P -2.195 0.912 -1.156", "O -2.264 2.359 -0.745", "O -0.937 0.682 -2.064", "O -3.449 0.666 -2.124", "O -1.499 -2.608 0.490", "O 0.176 2.905 -0.046", "O 3.145 -0.839 0.577", "H 1.589 1.169 3.220", "H 1.455 -2.668 0.972", "H -0.840 -0.120 2.717", "H -1.251 0.170 1.196", "H 0.581 1.748 -0.240", "H -0.805 2.853 -0.307", "H -0.133 -2.293 1.010", "H -1.847 -1.719 0.210", "H 3.071 -0.895 -0.405", "H 0.605 3.511 -0.673", "H -2.082 -2.904 1.206", "H 3.886 -0.240 0.772", "H -3.560 -0.259 -2.404"], "intermediate 2": ["O -3.408 0.404 -0.964", "Ga -1.641 0.187 -0.514", "O -1.129 -1.187 -1.884", "O -1.712 1.620 0.894", "O -1.525 -1.186 0.874", "Si 0.042 -1.510 1.656", "F 1.567 -1.752 2.308", "F -0.538 -1.019 3.091", "F -0.119 -3.099 1.362", "O 2.483 1.090 1.314", "P 2.076 0.205 0.183", "O 3.059 -1.041 0.013", "O 0.631 -0.438 0.506", "O 1.941 0.811 -1.191", "O 1.158 -0.980 -3.081", "O 0.359 2.536 2.129", "O -0.533 1.439 -1.574", "H -3.663 -0.188 -1.685", "H -1.244 -2.102 -1.582", "H -2.333 1.408 1.610", "H -0.863 1.964 1.344", "H 1.187 2.056 1.862", "H 3.207 -1.530 0.842", "H -0.225 -1.139 -2.351", "H 0.515 3.467 1.906", "H 0.467 1.281 -1.479", "H -2.346 -1.519 1.269", "H 1.680 -1.796 -3.044", "H -0.694 2.372 -1.355", "H 1.604 -0.352 -2.462"], "saddle 3": ["O 0.571 -2.423 0.923", "Ga 1.348 -1.067 -0.216", "O 3.147 -0.969 0.019", "O 0.483 -1.448 -1.797", "O 0.605 0.492 0.558", "Si 0.520 2.061 -0.246", "F 1.513 1.388 -1.379", "F 0.815 3.547 -0.916", "F 0.491 2.754 1.238", "O -1.621 -0.105 -2.184", "P -2.145 0.831 -1.059", "O -3.362 1.607 -1.696", "O -2.613 0.139 0.172", "O -1.060 1.928 -0.793", "O 3.590 1.714 0.760", "O -1.948 -2.475 0.639", "O -1.112 0.259 2.480", "H -0.463 -2.476 0.834", "H 3.653 -1.355 -0.712", "H 3.502 0.770 0.498", "H 1.054 -1.354 -2.575", "H -0.757 -0.672 -2.024", "H -3.168 2.112 -2.506", "H 0.787 -2.360 1.869", "H 3.506 1.704 1.725", "H 0.033 0.370 1.387", "H -2.233 -1.555 0.412", "H -2.196 -3.021 -0.123", "H -1.113 -0.611 2.908", "H -1.828 0.215 1.805"], "intermediate 3": ["O 0.167 -2.164 1.359", "Ga 1.020 -1.186 -0.104", "O 2.707 -0.526 0.300", "O -0.035 -1.265 -1.622", "O 0.176 0.466 0.577", "Si 0.510 2.173 0.109", "F 1.114 1.584 -1.337", "F 0.909 3.746 -0.286", "F 0.071 2.635 1.667", "O -1.794 0.471 -2.049", "P -2.267 1.417 -0.898", "O -3.370 2.335 -1.589", "O -2.919 0.723 0.247", "O -1.120 2.383 -0.521", "O 2.293 1.937 0.756", "O -2.244 -1.425 1.701", "O 1.942 -3.005 -0.712", "H -0.819 -1.897 1.523", "H 3.424 -0.850 -0.264", "H 2.600 0.966 0.599", "H 0.386 -1.641 -2.408", "H -1.046 -0.235 -1.859", "H -3.044 2.882 -2.324", "H 0.210 -3.133 1.295", "H 2.399 2.126 1.703", "H -0.277 0.395 1.430", "H -2.422 -1.168 2.619", "H -2.457 -0.622 1.151", "H 1.334 -3.712 -0.988", "H 2.554 -3.410 -0.074"], "saddle 4": ["O -0.204 -0.041 -2.170", "Ga -1.146 0.655 -0.674", "O -2.229 2.043 -1.738", "O 0.046 2.067 -0.090", "O -0.397 -0.711 0.517", "Si 0.695 -0.751 1.962", "F 1.707 -0.802 3.298", "F -0.036 -2.204 2.408", "F -0.487 0.162 2.813", "O 3.220 -0.007 -0.388", "P 2.584 -1.362 -0.379", "O 3.625 -2.551 -0.597", "O 1.627 -1.632 -1.576", "O 1.895 -1.658 0.976", "O 1.415 0.831 1.459", "O -2.738 -0.601 -1.118", "O -2.313 1.115 1.006", "H 0.875 -0.914 -1.813", "H -2.254 2.933 -1.347", "H 0.628 2.366 -0.806", "H 0.767 1.500 0.736", "H -1.790 0.844 1.796", "H 4.327 -2.590 0.075", "H 0.073 0.635 -2.806", "H 2.246 0.714 0.939", "H -0.737 -1.594 0.314", "H -3.244 -0.917 -0.350", "H -2.493 -1.391 -1.630", "H -3.151 1.801 -1.935", "H -2.510 2.060 1.116"], "intermediate 4": ["O 0.526 -1.866 -1.000", "Ga 1.140 -0.100 -0.775", "O 3.144 -0.436 -1.103", "O 1.569 -0.199 1.185", "O -0.690 0.555 -0.551", "Si -1.695 1.420 0.673", "F -0.615 2.771 0.522", "F -2.647 2.026 -0.580", "F -2.607 2.235 1.826", "O -3.864 -2.248 1.256", "P -2.592 -1.542 0.955", "O -1.530 -1.701 2.132", "O -1.933 -2.189 -0.323", "O -2.773 -0.019 0.756", "O -0.645 0.748 1.953", "O 1.628 1.890 -0.641", "O 0.992 0.256 -2.795", "H 1.127 -2.535 -0.642", "H 3.609 -0.908 -0.391", "H 1.641 -1.116 1.499", "H 0.742 0.198 1.640", "H 3.351 -0.913 -1.926", "H -1.076 -0.819 2.276", "H -0.936 -2.030 -0.527", "H -0.649 1.292 2.754", "H -1.225 0.295 -1.316", "H 2.437 2.094 -0.143", "H 0.883 2.372 -0.199", "H 1.526 0.987 -3.152", "H 1.161 -0.516 -3.362"], "saddle 5": ["O 0.663 -1.270 -1.611", "Ga 1.492 0.447 -1.389", "O 3.159 0.182 -2.072", "O 1.598 0.761 0.518", "O 0.347 1.771 -1.890", "Si -1.618 2.488 0.136", "F -2.775 2.909 1.207", "F -2.454 1.986 -1.191", "F -1.491 4.012 -0.561", "O -3.689 -0.522 0.563", "P -2.114 -0.568 0.407", "O -1.635 -1.473 1.600", "O -1.812 -1.136 -0.939", "O -1.516 0.820 0.683", "O -0.107 2.685 0.870", "O 1.788 -3.170 -0.121", "O 0.980 -1.456 1.835", "H -0.326 -1.260 -1.365", "H 3.693 0.990 -2.045", "H 1.393 -0.044 1.082", "H 0.944 1.494 0.768", "H -4.017 -0.134 1.394", "H -0.635 -1.489 1.741", "H 1.092 -2.020 -1.107", "H 0.305 3.543 0.692", "H -0.082 1.590 -2.739", "H 1.389 -4.054 -0.167", "H 2.739 -3.304 -0.264", "H 1.352 -1.608 2.718", "H 1.335 -2.170 1.248"], "the products' complex": ["O 0.117 2.113 2.393", "Ga -1.129 0.984 1.155", "O -1.897 0.080 2.878", "O -0.177 1.852 -0.394", "O -2.519 2.225 1.165", "Si 0.409 -2.355 -1.890", "F 0.698 -2.146 -3.543", "F 0.024 -2.611 -0.232", "F 0.413 -3.974 -2.093", "O 3.962 -0.321 -1.723", "P 2.471 -0.275 -1.143", "O 1.640 0.762 -1.854", "O 2.612 -0.110 0.346", "O 1.899 -1.715 -1.475", "O -0.975 -1.418 -1.981", "O 0.242 -0.442 1.334", "O -2.219 -0.280 0.020", "H 0.436 1.647 3.186", "H -1.256 -0.357 3.463", "H -0.787 2.318 -0.987", "H 0.523 1.389 -0.975", "H 4.014 -0.386 -2.692", "H -2.427 0.672 3.437", "H 0.912 2.449 1.945", "H -1.142 -1.018 -2.848", "H -2.282 3.010 1.678", "H 0.032 -1.292 0.882", "H 1.187 -0.225 1.032", "H -1.752 -0.709 -0.763", "H -3.028 0.134 -0.323"]}, "run_times": ["search by a learned potential (OrbMol-v2) plus a model of solvation (30 atoms): 736 s on 32 vCPUs (AMD EPYC).", "convergence of saddles, with the descents to their ends, by B3LYP-D4 in C-PCM water, in PySCF, 8 runs (30 atoms): 652 to 1,495 s each on 16 vCPUs (AMD EPYC, Intel Xeon).", "relaxation of the lowest candidates by B3LYP-D4 in C-PCM water, in PySCF, 12 runs (30 atoms): 79 to 1,063 s each on 16 vCPUs (AMD EPYC, Intel Xeon).", "search by a learned potential (OrbMol-v2) plus a model of solvation, 6 runs (11 to 30 atoms): 78 to 2,122 s each on 16 vCPUs (AMD EPYC, Intel Xeon).", "vibrations by B3LYP-D4 in C-PCM water, in PySCF, 14 runs (30 atoms): 1,213 to 2,166 s each on 32 vCPUs (AMD EPYC, Intel Xeon).", "def2-TZVPD single points in PySCF, in four functionals in SMD water, and in ωB97M-V also in C-PCM and a vacuum, 18 runs (30 atoms): 965 to 2,504 s each on 8 vCPUs (AMD EPYC, Intel Xeon).", "relaxation of the lowest candidates by B3LYP-D4 in C-PCM water, in PySCF (13 atoms): 312 s on 8 vCPUs (Intel Xeon).", "vibrations by B3LYP-D4 in C-PCM water, in PySCF, 4 runs (11 to 17 atoms): 85 to 237 s each on 16 vCPUs (AMD EPYC).", "relaxation of the lowest candidates by B3LYP-D4 in C-PCM water, in PySCF, 5 runs (8 to 17 atoms): 66 to 437 s each on 4 vCPUs (AMD EPYC, Intel Xeon).", "def2-TZVPD single points in PySCF, in four functionals in SMD water, and in ωB97M-V also in C-PCM and a vacuum, 6 runs (8 to 17 atoms): 104 to 319 s each on 4 vCPUs (AMD EPYC, Intel Xeon).", "search by a learned potential (OrbMol-v2) plus a model of solvation, 2 runs (8 to 10 atoms): 161 to 220 s each on 4 vCPUs (AMD EPYC).", "vibrations by B3LYP-D4 in C-PCM water, in PySCF, 2 runs (8 to 10 atoms): 79 to 166 s each on 4 vCPUs (AMD EPYC)."]}